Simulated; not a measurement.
{"formula": "Ag3HS2", "space_group": "R-3m", "property": "band gap", "method": {"name": "HSE06, without phonons or spin–orbit coupling, but for the values that name the coupling", "program": "dft", "known_error": "In our tests on 80 compounds of Cu or Ag, HSE06 missed the measured gap by 0.35 eV on average, and was usually too narrow."}, "notes": ["HSE06's band edges were sought on its k-mesh, at points where the ground state's bands lie at or near their edges, and where its own levels pointed to a narrower gap. So a place that symmetry doesn't fix is usually taken from those bands, and is only rough.", "Coordinates of k are in the reciprocal axes of the conventional cell."], "values": {"band_gap_eV": 2.5, "gap_type": "indirect", "valence_top_at": "near k = (0, 0.04, 1.02)", "conduction_bottom_at": "Γ", "least_direct_gap_eV": 2.66, "least_direct_gap_at": "Γ", "band_gap_with_spin_orbit_eV": 2.5}, "structure": {"cell": {"a": 7.649, "c": 7.308}, "sites": [["Ag", "9d", 0.5, 0, 0.5], ["H", "3b", 0, 0, 0.5], ["S", "6c", 0, 0, 0.2793]], "relaxed_in": "r²SCAN", "starting_structure": "a calculated one, made by putting other elements into a structure from the Materials Project or the Crystallography Open Database and relaxing it with the learned potential PET-OMat"}, "ground_state": {"method": "r²SCAN", "program": "dft", "energy_above_hull_meV_per_atom": 31, "band_gap_eV": 1.87, "magnetic_order": "none"}, "notes_on_the_results": {"notes": ["Spin–orbit coupling doesn't change the gap in r²SCAN on this structure, and so is taken not to change HSE06's."]}, "run_times": {"this_property": ["HSE06 single point with band energies (6 atoms, 100 k-points, bands at 4 k-points): 13 s on 16 vCPUs (Intel Xeon).", "r²SCAN+SOC single point with band energies (6 atoms, 100 k-points, with a search for the band edges over many further k-points): 11 s on 16 vCPUs (Intel Xeon).", "Together these used 6.4 vCPU-minutes.", "Of these, the runs added for a study of the band edges with spin–orbit coupling (methods run: r²SCAN+SOC) used 2.9 vCPU-minutes.", "A calculation may also rest on runs that weren't added for it."]}}